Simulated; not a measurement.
{"material": "amorphous As₁₈Se₄₃S₃₉", "family": "selector and phase-change alloys", "design": {"base": "Se", "second": "As", "second_percent": 18, "third": "S", "third_percent": 39, "fourth": null, "fourth_percent": 0}, "nominal_atomic_percent": {"As": 18.0, "S": 39.0, "Se": 43.0}, "method": "One cell of this glass, which learned potentials quenched from the melt and DFT then relaxed. One cell's values scatter about the glass's. The melts were cooled under a load, which was chosen to bring six trial glasses near their measured densities. So fast a quench leaves more disorder than a real glass has, and the composition may really crystallise or unmix. VASP then calculated the cells in r²SCAN+rVV10 at one k-point, without spin. A cell counts as relaxed if no force is over 0.15 eV/Å. A learned potential proposes how the ions follow a strain or a field, and directions in which it slides are pinned. That can leave one cell's modulus a fifth too high. The moduli are Voigt's averages, an upper bound. Neighbours are counted within 0.4 Å of the sum of their covalent radii but not across four-membered rings, and their means are over the atoms. The mean bond length averages each kind of bond's median. The formation energy is from the elements' crystals and molecules, whose runs had their own cutoff and k-meshes, with no correction. The electrons' responses are plain r²SCAN's. The spectrum is of independent electrons on a finer mesh, with the empty bands raised by HSE06's shift. Tauc's line is fitted where α is 100,000 to 400,000 per cm. The index is at 1550 nm, from that spectrum alone. The index leaves out the defects' absorption, below the Tauc gap or under 0.25 eV in r²SCAN. A nearly gapless cell's index can be a fifth from the others'.", "check_against_measurements": {"summary": "Against measurements on chalcogenide films and glasses, this method's mean error, and its root-mean-square error in a change, were: density 3% low and 4% (32 cases, and 1 with no value); Young's modulus 14% low and 20% (32 cases); index 7% high and 11% (18 cases); dielectric constant κ 4% high and 24% (8 cases, and 2 with no value); Tauc gap 22% low and 29% (27 cases). Over amorphous materials of all sorts, they were 1% high and 2% for 50 bond lengths, and 1% high and 13% for 53 coordination numbers. Between like materials the Tauc gap did no better than predicting no change. There were too few cases to judge dielectric constant κ. No formation energy or thermal conductivity was compared.", "properties": {"density": {"bar": "met", "least_change_taken_as_resolved": "10%"}, "Young's modulus": {"bar": "missed, with an error in a change of 20%, against a bar of 13% and 44% for predicting no change", "least_change_taken_as_resolved": "22%"}, "refractive index": {"bar": "missed, with an error in a change of 11%, against a bar of 3.5% and 22% for predicting no change", "least_change_taken_as_resolved": "13%"}, "mean bond length": {"bar": "missed, with an error in a change of 2.7% among films, against a bar of 2% and 22% for predicting no change", "least_change_taken_as_resolved": "4%"}, "mean coordination number": {"bar": "missed, with an error in a change of 13% (15% among films), against a bar of 10% and 69% for predicting no change", "least_change_taken_as_resolved": "17%"}}, "failed": {"Tauc gap, between like materials": "an error in a change of 29%, against a bar of 9% and 24% for predicting no change"}}, "atoms_in_the_cell": {"As": 18, "S": 39, "Se": 43}, "density_g_per_cm3": 3.415, "youngs_modulus_gpa": 10.375, "mean_coordination": 2.2, "mean_bond_length_angstrom": 2.289, "formation_energy_ev_per_atom": 0.031, "static_dielectric_constant": 8.345, "refractive_index": 2.459, "tauc_gap_ev": 1.781, "bulk_modulus_gpa": 9.453, "shear_modulus_gpa": 3.939, "electronic_dielectric_constant": 5.908, "hse06_gap_between_levels_at_gamma_ev": 1.494, "failures": [], "structure_from_the_learned_potential": {"cubic_cell_side_angstrom": 14.097, "positions_angstrom": {"As": [[10.363, 3.865, 2.572], [12.793, 0.804, 5.291], [12.527, 3.668, 10.587], [6.764, 12.105, 1.558], [5.14, 4.714, 0.051], [8.775, 0.708, 2.921], [4.219, 1.246, 3.25], [4.837, 6.556, 2.983], [2.372, 4.7, 2.167], [6.702, 13.497, 12.407], [2.875, 12.608, 3.723], [9.078, 12.87, 10.026], [7.275, 7.477, 13.423], [13.038, 8.568, 0.914], [2.857, 3.887, 8.899], [0.75, 1.385, 2.173], [13.705, 11.94, 13.874], [9.635, 6.004, 10.978]], "S": [[12.155, 13.489, 0.387], [3.491, 13.706, 1.838], [8.692, 5.379, 5.126], [5.992, 2.468, 11.818], [3.244, 6.695, 1.378], [13.387, 3.042, 2.411], [10.576, 2.598, 11.028], [14.007, 9.613, 9.711], [14.072, 13.271, 7.774], [1.526, 7.713, 12.641], [3.602, 3.212, 0.835], [8.52, 11.037, 5.945], [8.286, 9.129, 12.23], [0.955, 13.681, 13.329], [6.304, 5.153, 1.898], [4.951, 0.845, 12.524], [8.588, 3.656, 4.033], [8.985, 11.807, 1.079], [1.686, 2.252, 9.905], [0.439, 11.328, 1.845], [2.43, 12.796, 12.242], [3.941, 10.676, 3.174], [10.388, 5.319, 6.253], [7.381, 11.525, 9.35], [2.341, 9.584, 12.499], [4.026, 6.833, 8.276], [2.113, 2.079, 3.868], [6.851, 3.334, 13.455], [3.61, 4.963, 4.055], [9.642, 12.685, 2.803], [4.501, 13.749, 4.876], [12.946, 3.81, 12.833], [6.461, 8.715, 1.05], [8.265, 6.68, 9.297], [2.081, 7.046, 7.824], [10.086, 1.896, 1.507], [5.878, 11.772, 13.599], [0.989, 9.393, 1.396], [6.946, 3.601, 8.247]], "Se": [[5.66, 12.47, 10.336], [5.431, 9.253, 10.809], [5.29, 7.233, 12.053], [11.765, 5.872, 9.903], [11.624, 0.617, 10.907], [10.129, 3.407, 7.443], [0.886, 4.578, 12.567], [5.979, 9.224, 6.586], [0.859, 0.664, 6.424], [8.527, 0.842, 8.888], [12.656, 6.201, 3.666], [9.457, 5.012, 0.634], [13.49, 13.815, 3.24], [6.935, 0.434, 1.402], [4.955, 0.37, 8.746], [10.667, 11.79, 8.607], [5.367, 6.958, 6.484], [0.833, 11.42, 6.804], [13.917, 7.558, 4.982], [3.857, 10.209, 6.674], [9.517, 9.084, 5.935], [13.683, 11.618, 10.553], [10.247, 8.227, 11.751], [10.841, 13.382, 12.69], [12.907, 9.739, 4.49], [13.454, 6.281, 1.44], [5.603, 3.768, 6.519], [1.171, 4.97, 7.558], [2.237, 2.727, 12.018], [7.969, 8.038, 2.587], [10.142, 12.439, 6.427], [12.324, 2.706, 7.496], [6.633, 5.258, 9.71], [1.534, 12.901, 10.201], [3.748, 2.426, 7.15], [13.438, 8.004, 12.659], [3.152, 9.542, 10.431], [13.415, 9.831, 7.57], [10.751, 9.224, 3.923], [6.844, 0.139, 7.436], [9.791, 7.217, 1.33], [12.926, 3.1, 4.681], [2.918, 9.427, 4.671]]}}, "structure_relaxed_by_dft": {"cubic_cell_side_angstrom": 14.284, "positions_angstrom": {"As": [[10.446, 3.973, 2.442], [12.781, 1.014, 5.399], [12.658, 3.731, 10.736], [7.065, 12.193, 1.58], [4.926, 4.778, 0.064], [9.032, 0.705, 2.904], [4.197, 1.275, 3.596], [4.846, 6.699, 2.986], [2.404, 4.682, 2.482], [6.747, 13.736, 12.711], [2.82, 12.729, 3.739], [9.208, 12.984, 10.228], [7.439, 7.641, 13.634], [13.212, 8.618, 0.721], [2.947, 3.835, 9.02], [0.812, 1.445, 2.244], [14.051, 12.376, 14.069], [9.745, 6.069, 11.063]], "S": [[12.545, 13.987, 0.346], [3.553, 14.046, 2.021], [8.815, 5.419, 5.076], [6.011, 2.514, 12.04], [3.132, 6.741, 1.551], [13.542, 3.076, 2.377], [10.701, 2.639, 11.103], [0.22, 9.669, 9.62], [13.913, 13.507, 7.826], [1.718, 7.838, 12.916], [3.559, 3.24, 1.065], [8.695, 11.058, 6.049], [8.422, 9.229, 12.304], [1.463, 13.85, 13.657], [6.287, 5.414, 1.727], [4.969, 0.855, 12.695], [8.677, 3.757, 3.877], [9.257, 12.041, 0.955], [1.727, 2.231, 10.044], [0.182, 11.484, 1.872], [2.481, 12.862, 12.197], [3.999, 10.854, 3.209], [10.464, 5.309, 6.266], [7.467, 11.651, 9.581], [2.423, 9.718, 12.601], [4.086, 6.865, 8.386], [2.109, 2.247, 4.004], [6.698, 3.42, 13.73], [3.855, 5.021, 4.192], [9.901, 12.861, 2.701], [4.24, 13.883, 5.149], [13.138, 3.928, 12.952], [6.703, 8.946, 1.07], [8.332, 6.743, 9.416], [2.159, 6.982, 7.853], [10.178, 1.966, 1.401], [5.981, 11.968, 13.873], [0.876, 9.625, 1.293], [7.053, 3.612, 8.561]], "Se": [[5.77, 12.595, 10.61], [5.566, 9.329, 11.026], [5.424, 7.351, 12.329], [11.889, 5.925, 10.013], [11.738, 0.668, 10.946], [10.178, 3.411, 7.463], [0.876, 4.699, 12.561], [5.876, 9.41, 6.775], [0.615, 0.779, 6.646], [8.726, 0.72, 8.97], [12.784, 6.391, 3.619], [9.539, 5.153, 0.518], [13.841, 14.063, 3.302], [7.074, 0.364, 1.566], [5.135, 0.317, 9.074], [10.791, 11.814, 8.819], [5.447, 7.102, 6.625], [0.665, 11.777, 6.78], [14.085, 7.672, 4.978], [3.718, 10.317, 6.736], [9.681, 9.107, 5.856], [13.848, 11.419, 10.761], [10.373, 8.26, 11.921], [11.159, 13.738, 12.9], [13.087, 9.895, 4.559], [13.65, 6.362, 1.413], [5.797, 3.749, 6.765], [1.38, 4.859, 7.516], [2.213, 2.801, 12.141], [8.124, 8.074, 2.602], [10.274, 12.472, 6.647], [12.346, 2.581, 7.519], [6.71, 5.342, 9.918], [1.205, 13.084, 10.392], [3.963, 2.361, 7.344], [13.799, 7.942, 12.724], [3.282, 9.579, 10.55], [13.705, 9.964, 7.553], [10.954, 9.402, 3.878], [6.944, 0.016, 7.645], [9.953, 7.309, 1.34], [13.032, 3.23, 4.563], [2.874, 9.612, 4.642]]}}, "run_times": ["melt and quench on a learned NEP in LAMMPS, and an anneal on PET-MAD-S 1.6, 6 runs (100 atoms): 777 to 1,168 s each on 4 vCPUs (AMD EPYC, Intel Xeon).", "r²SCAN+rVV10 relaxation in VASP, 6 runs (100 atoms): 683 to 1,436 s each on 16 vCPUs (AMD EPYC).", "r²SCAN response to a field in VASP, 2 runs (100 atoms): 1,582 to 2,156 s each on 16 vCPUs (AMD EPYC, Intel Xeon).", "r²SCAN+rVV10 force constants in VASP, 2 runs (100 atoms): 381 to 795 s each on 16 vCPUs (AMD EPYC, Intel Xeon).", "r²SCAN+rVV10 elastic constants in VASP, 6 runs (100 atoms): 719 to 1,102 s each on 16 vCPUs (AMD EPYC, Intel Xeon).", "HSE06 levels in VASP, 4 runs (100 atoms): 162 to 1,691 s each on 16 vCPUs (AMD EPYC, Intel Xeon).", "r²SCAN optical spectrum in VASP, 4 runs (100 atoms): 502 to 792 s each on 16 vCPUs (AMD EPYC, Intel Xeon).", "r²SCAN response to a field in VASP, with no result, 2 runs: 100 to 162 s each on 16 vCPUs (AMD EPYC)."]}